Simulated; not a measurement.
{"formula": "Sr5CaSe6", "space_group": "C2/m", "property": "lattice thermal conductivity", "of": {"temperature_K": 600}, "method": {"name": "the phonons' Boltzmann equation with three-phonon, four-phonon and isotope scattering, and wave-like tunnelling between branches, on forces from r²SCAN+rVV10", "program": "The DFT code, phono3py 4.13 and FourPhonon 1.3, with our own scripts for the force constants", "known_error": "In our test of r²SCAN near 300 K on 44 crystals that are bonded in three dimensions, it lay typically 13% above single crystals' measured values and 50% above polycrystals', and one in ten was off by a factor of 2."}, "notes": ["Sr and Ca are ordered here on sites with like surroundings, over which a real sample may mix them at random. The conductivity is the ordered model's. Scattering by disorder is left out, so the disordered alloy's may be several times lower, above all where it mixes unlike masses.", "The conductivity is a mean over directions, for the perfect lattice as it is at 0 K, whether or not that survives to this temperature.", "The force constants were fitted to the forces in 118 randomly displaced supercells, with Born charges found by perturbation theory with r²SCAN.", "The strongest bonds set the cubic forces' share, which says little of a loosely held atom.", "The carriers' medians are weighted by the heat that each mode carries, and that of the free path needn't be the product of the other two. These medians follow whichever modes still carry the heat, so more scattering can raise them.", "Branches are counted from the lowest at each wavevector.", "The phonons' mesh has 810 wavevectors, and a listed mode's share of the heat is that of all its equivalent wavevectors together. The modes nearest Γ also stand for the longer waves that the mesh misses, so their shares, and those of the lowest frequencies, depend on the mesh. The four-phonon rates are sampled at random, so the lifetime and share of a mode that is scattered mostly that way can be far off.", "Tunnelling between branches is in the conductivity, and is left out of the shares of the heat and of the medians.", "This cell is nearly made up of copies of a smaller one, whose branches it folds together, so tunnelling's share isn't settled. In our test, on structures that a learned potential relaxed and with its forces, practically pure MgO, Si and AlN in cells of 16 to 64 atoms got 11 to 25% less conductivity than in their own cells, and up to 22% of it counted as tunnelling, against under 1%.", "An element's sites are numbered in the order in which the structure lists them.", "Wavevectors q are in the reciprocal axes of the conventional cell. After ≡ comes the shortest equivalent one.", "The remaining notes are on the crystal's structure and ground state.", "The gap in r²SCAN+rVV10 is typically 20 to 30% too narrow, by our tests."], "structure": {"cell": {"a": 7.581, "b": 13.13, "c": 7.579, "beta": 109.49}, "sites": [["Sr", "2a", 0, 0, 0], ["Sr", "4g", 0, 0.3324, 0], ["Sr", "4h", 0, 0.1665, 0.5], ["Ca", "2d", 0, 0.5, 0.5], ["Se", "4i", 0.256, 0, 0.7455], ["Se", "8j", 0.2449, 0.3369, 0.7457]], "relaxed_in": "r²SCAN+rVV10", "starting_structure": "a calculated one from the Alexandria database"}, "values": {"conductivity_W_per_m_K": 4.1, "conductivity_by_axis_W_per_m_K": {"a": 4.2, "b": 4.0, "c": 4.2}, "principal_conductivities_W_per_m_K": [4.0, 4.0, 4.3], "isotopically_pure_conductivity_W_per_m_K": 4.2, "conductivity_in_100_nm_grains_W_per_m_K": 3.1, "conductivity_by_axis_within_one_100_nm_grain_W_per_m_K": {"a": 3.2, "b": 3.0, "c": 3.2}, "frequency_below_which_heat_is_carried_in_100_nm_grains_cm-1": {"50%": 71, "90%": 116}, "percent_of_heat_by_the_lowest_three_branches_in_100_nm_grains": 52, "lattice_thermal_diffusivity_mm2_per_s": 3.0, "isochoric_heat_capacity_MJ_per_m3_K": 1.39, "heat_carriers": {"median_free_path_nm": 18, "median_speed_km_per_s": 2.2, "median_lifetime_ps": 8.0, "percent_of_heat_capacity_that_carries_half_the_heat": 3.3}, "frequency_below_which_heat_is_carried_cm-1": {"50%": 60, "90%": 107}, "percent_of_heat_by_frequency_cm-1": {"0 to 20": 11, "20 to 40": 19, "40 to 60": 20, "60 to 80": 20, "80 to 100": 16, "100 to 120": 7, "120 to 140": 4, "over 140": 2}, "percent_of_heat_by_branch": {"1": 31, "2": 15, "3": 16, "4": 4, "5": 4, "6": 4, "7 to 36": 24}, "modes_that_carry_the_most_heat": [{"branch": 1, "at": "q = (0, 1/5, 0)", "equivalent_wavevectors": 2, "frequency_cm-1": 12, "speed_km_per_s": 2.3, "lifetime_ps": 340, "percent_of_heat": 2.6}, {"branch": 2, "at": "q = (1/9, 0, −1/9)", "equivalent_wavevectors": 2, "frequency_cm-1": 14, "speed_km_per_s": 2.2, "lifetime_ps": 270, "percent_of_heat": 1.9}, {"branch": 1, "at": "q = (1/9, 0, −1/9)", "equivalent_wavevectors": 2, "frequency_cm-1": 14, "speed_km_per_s": 2.2, "lifetime_ps": 260, "percent_of_heat": 1.9}, {"branch": 1, "at": "q = (0, 1/5, 1/9)", "equivalent_wavevectors": 4, "frequency_cm-1": 17, "speed_km_per_s": 2.3, "lifetime_ps": 120, "percent_of_heat": 1.6}, {"branch": 1, "at": "q = (1/9, 1/5, 0)", "equivalent_wavevectors": 4, "frequency_cm-1": 17, "speed_km_per_s": 2.3, "lifetime_ps": 110, "percent_of_heat": 1.5}, {"branch": 3, "at": "q = (1/9, 0, 0)", "equivalent_wavevectors": 2, "frequency_cm-1": 22, "speed_km_per_s": 4.2, "lifetime_ps": 59, "percent_of_heat": 1.4}, {"branch": 3, "at": "q = (0, 0, 1/9)", "equivalent_wavevectors": 2, "frequency_cm-1": 22, "speed_km_per_s": 4.2, "lifetime_ps": 58, "percent_of_heat": 1.4}, {"branch": 1, "at": "q = (1/9, 1/5, 1/9)", "equivalent_wavevectors": 4, "frequency_cm-1": 22, "speed_km_per_s": 2.2, "lifetime_ps": 120, "percent_of_heat": 1.1}], "heat_capacity_weighted_anharmonic_linewidth_percent_of_frequency": 2.0, "that_linewidth_without_four_phonon_scattering_percent": 1.0, "cubic_forces_at_classical_thermal_displacements_percent_of_harmonic": 26, "four_phonon_percent_of_heat_carrying_phonons_scattering": 19, "tunnelling_percent_of_conductivity": null}, "ground_state": {"method": "r²SCAN+rVV10", "program": "dft", "energy_above_hull_meV_per_atom": 8, "magnetic_order": "none"}, "notes_on_the_results": {"notes": ["The direction of the lowest principal value lies 35° from the normal to a and b.", "The conductivity would be 34% higher without four-phonon scattering, and 1% lower in the relaxation-time approximation.", "Our own correction for the longest sound waves, which phono3py's mesh samples poorly, gives 7% of the conductivity.", "The grains' walls are taken to scatter every phonon. The conductivity in grains includes 0.42 W/(m K) of tunnelling, which was calculated again with the walls' scattering added to the modes' widths. The values by axis within one grain include tunnelling.", "Tunnelling isn't calculated again for the mean values without four-phonon scattering and with one isotope of each element, but is held at 0.42 W/(m K).", "By the fitted force constants, the lowest optical mode at Γ is 93 cm⁻¹, with 57% of its kinetic energy on Sr (56% on Sr2) and 43% on Se (37% on Se2); and the lowest mode of the waves that double the cell, at the zone-boundary point q = (1, 0, 0) ≡ (0, 1, 0), is 54 cm⁻¹, with 55% of its kinetic energy on Sr (28% on Sr3 and 27% on Sr2) and 45% on Se (45% on Se2). A mode can be low because its atoms are heavy, so these shares needn't show which atom is held most loosely.", "A separate calculation of its harmonic spectrum, by frozen waves, found no imaginary mode at its own wavevectors."]}, "run_times": {"this_property": ["Drawing of randomly displaced supercells: 2 s on 4 vCPUs (AMD EPYC).", "r²SCAN+rVV10 single point, 122 runs: from 6 s (36 atoms, 6 k-points) to 38 s (60 atoms, 12 k-points) on 16 vCPUs (AMD EPYC), summing to 35 min.", "r²SCAN DFPT permittivity and Born charges with their ground state (12 atoms, 3×3×3 k-mesh, further k-points of its own for the field's response): 40 s on 16 vCPUs (AMD EPYC).", "phono3py and FourPhonon, phonon Boltzmann transport with three-phonon scattering and randomly sampled four-phonon processes, after a fit of force constants to given forces (12 atoms, 810 three-phonon q-points): 7.9 min on 16 vCPUs (AMD EPYC).", "Together these used 12 vCPU-hours."]}}